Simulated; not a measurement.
{"formula": "KCr4VSe8", "space_group": "P-1", "property": "magnetic ground state among collinear orders", "method": {"name": "r²SCAN", "program": "dft", "known_error": "On insulators without a U in our tests, it told rightly whether a magnet has a net moment or is an antiferromagnet in 124 of 135, missed measured ordered moments by 0.4 μB on average, and gave an order to 9 of 22 that really have none. Its competing phases and elements may have used any of our builds. Put on one zero, their energies agreed within 0.13 meV per atom in nine of ten, but about one magnetic run in fifty ended in another state."}, "notes": ["The moments are spins alone, and a site's is that within a sphere whose radius is about 0.4 of its atom's shortest bond.", "A label such as Cr1 counts that element's sites, in the structure's order."], "caution": "Some of these results are doubtful; see the notes after them.", "values": {"magnetic_order": "ferromagnetic", "kind_of_order_is_decided_in_this_method": true, "net_moment_μB_per_formula_unit": 14.0, "magnetisation_T": 0.53, "site_moments_μB": {"Cr1": 2.94, "Cr2": 2.96, "V": 1.82, "Se1": -0.09, "Se2": -0.1, "Se3": -0.15, "Se4": -0.11}, "list_of_orders": [{"order": "parallel spins", "energy_meV_per_magnetic_atom": 0}, {"order": "spins opposed in none of the Cr1–Cr2 pairs at 3.17 Å, none of the Cr1–V pairs at 3.52 Å, none of the Cr2–Cr2 pairs at 3.57 Å, all of the Cr1–Cr1 pairs at 3.86 Å, none of the Cr2–V pairs at 4.62 Å, none at 4.66 Å and none of the Cr1–Cr2 pairs at 4.87 Å", "energy_meV_per_magnetic_atom": 11.6}, {"order": "spins opposed in all of the Cr1–Cr2 pairs at 3.17 Å, all of the Cr1–V pairs at 3.52 Å, none of the Cr2–Cr2 pairs at 3.57 Å, all of the Cr1–Cr1 pairs at 3.86 Å, none of the Cr2–V pairs at 4.62 Å, none at 4.66 Å and all of the Cr1–Cr2 pairs at 4.87 Å", "energy_meV_per_magnetic_atom": 12.8}, {"order": "Cr opposed to V (spins opposed in none of the Cr1–Cr2 pairs at 3.17 Å, all of the Cr1–V pairs at 3.52 Å, none of the Cr2–Cr2 pairs at 3.57 Å, none of the Cr1–Cr1 pairs at 3.86 Å, all of the Cr2–V pairs at 4.62 Å, all at 4.66 Å and none of the Cr1–Cr2 pairs at 4.87 Å)", "energy_meV_per_magnetic_atom": 15.1}]}, "structure": {"cell": {"a": 3.691, "b": 9.124, "c": 9.581, "alpha": 104.71, "beta": 100.29, "gamma": 90.13}, "sites": [["K", "1a", 0, 0, 0], ["Cr", "2i", 0.1632, 0.475, 0.3155], ["Cr", "2i", 0.2076, 0.835, 0.4092], ["V", "1e", 0.5, 0.5, 0], ["Se", "2i", 0.0784, 0.6549, 0.1527], ["Se", "2i", 0.2612, 0.3453, 0.5245], ["Se", "2i", 0.3243, 0.0113, 0.6603], ["Se", "2i", 0.4056, 0.6779, 0.8296]], "relaxed_in": "r²SCAN", "starting_structure": "a calculated one, made by putting other elements into a structure from the Materials Project or the Crystallography Open Database and relaxing it with the learned potential PET-OMat"}, "ground_state": {"method": "r²SCAN", "program": "dft", "energy_above_hull_meV_per_atom": null}, "notes_on_the_results": {"notes": ["By their coarse meshes of k-points, the list's energies can be several meV off.", "The crystal's relaxation began in space group C2/m with 14 atoms in the primitive cell, and didn't keep that symmetry.", "This is the lowest state found from 35 collinear starts. The list's distances and energies, per Cr or V atom, are from rougher runs with fewer k-points, on the structure relaxed from parallel spins. With the two compared states relaxed and with the full k-points, the best other state (spins opposed in all of the Cr1–Cr2 pairs at 3.17 Å, all of Cr1–V at 3.52 Å, none of Cr2–Cr2 at 3.57 Å, all of Cr1–Cr1 at 3.86 Å, none of Cr2–V at 4.62 Å, none at 4.66 Å and all of Cr1–Cr2 at 4.87 Å) lies 5.7 meV per Cr or V atom higher. The list leaves out further states, from +14.8 up.", "Without a U, the gap in r²SCAN of a compound with moments on an open d shell can be several times too narrow.", "The d electrons can settle in several states here, and a plain start needn't reach the lowest. So after a first relaxation and search of the magnetic orders, the DFT code searched for it, on coarse settings and with no symmetry imposed. The r²SCAN structure and order were then found again, starting from that search's orbitals. A lower state may still exist, as in a larger cell. The starts and orders that this record tells of are the second search's. Each search of the orbitals was also tried with a negligible U, of 10⁻⁶ eV, which can change where it ends. The crystal isn't compared with competing phases, since their orbitals weren't searched in that way."]}}